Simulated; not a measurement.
{"formula": "Rh2HfAl", "space_group": "Fm-3m", "property": "Bader charges", "method": {"name": "r²SCAN, with Bader's analysis of the density", "program": "our DFT code", "known_error": "In our tests on over 100 crystals, our DFT code's and VASP's mean charges of an element differed by 0.01 e in the median, and by about 0.3 e at most, in perchlorates, where our DFT code's match a calculation with all the electrons."}, "notes": ["A Bader charge is not an oxidation state: in a salt it's usually smaller, and in an alloy it also counts how the atoms share the space.", "Our own script averages the atoms' charges, and gives any maximum of the density on a bond between two like atoms of a non-metal or metalloid to those atoms.", "Electrons between the atoms, as in an electride, count as an atom's unless the density has a maximum there.", "The values leave out spin–orbit coupling."], "caution": "The crystal's structure or ground state is in some doubt; see the notes after the results.", "values": {"mean_charges_e": {"Rh": -1.66, "Hf": 1.74, "Al": 1.58}, "mean_basin_volumes_Å3": {"Rh": 20.9, "Hf": 12.1, "Al": 7.6}}, "structure": {"cell": {"a": 6.262}, "sites": [["Rh", "8c", 0.25, 0.25, 0.25], ["Hf", "4a", 0, 0, 0], ["Al", "4b", 0.5, 0.5, 0.5]], "relaxed_in": "r²SCAN", "starting_structure": "a calculated one from the Materials Project"}, "ground_state": {"method": "r²SCAN", "program": "our DFT code", "energy_above_hull_meV_per_atom": 20, "magnetic_order": "ferromagnetic", "kind_of_order_is_decided_in_this_method": false}, "notes_on_the_results": {"notes": ["The remaining notes are on the crystal's structure and ground state.", "The crystal lies 20 meV per atom above another structure of this formula, one from OQMD in space group I4/mmm.", "The magnetic order is undecided, since the lowest states are too close to rank with confidence. DFT often gives a metal weak moments that the real one lacks, so this one's may not be real.", "The moments vanish in a run with spin–orbit coupling, so the magnetic order that is given may exist only without it."]}, "run_times": {"this_property": ["Our DFT code, r²SCAN single point with Bader charges (4 atoms, 15×15×15 k-mesh, spin-polarised): 43 s on 4 vCPUs (AMD EPYC)."]}}